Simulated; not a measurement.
{"formula": "Ca2Cu3Ga", "space_group": "P6_3/mmc", "property": "relaxed structure and formation energy", "method": {"name": "r²SCAN", "program": "dft", "known_error": "On alloys and other crystals with few anions or none in our tests, it missed measured formation enthalpies by 0.05 eV per atom and volumes by 1.5% on average. Its competing phases and elements may have used any of our builds. Put on one zero, their energies agreed within 0.13 meV per atom in nine of ten, but about one magnetic run in fifty ended in another state."}, "notes": ["A learned potential took the relaxation's first steps, and DFT finished it. No distortion of lower symmetry was looked for, except any that an order of spins or orbitals brings, so the crystal may be unstable against one.", "The hull is built from a list of measured and predicted phases of these elements, in the same method. Most of those were relaxed by a learned potential and then loosely by DFT, which in a few left the potential's cell as it was.", "In our tests the cohesive energies of 22 transition metals missed by 0.4 eV per atom on average, and a compound carries its elements' errors in proportion.", "The states at the Fermi level are averaged over about 0.1 eV.", "The formation energy is relative to fcc Ca, fcc Cu and α-Ga.", "Our list of phases has no other structure of this formula, so none was compared."], "values": {"formation_energy_eV_per_atom": -0.226, "energy_above_hull_meV_per_atom": 38, "cohesive_energy_eV_per_atom": 3.34, "band_gap_eV": 0.0, "states_at_fermi_level_per_eV_per_atom": 0.44, "unenhanced_sommerfeld_coefficient_mJ_per_K2_per_mol_of_atoms": 1.04, "density_g_per_cm3": 5.33, "volume_Å3_per_atom": 17.68, "magnetic_order": "none", "dimensions_of_bonding": 3, "is_polar": false, "nearest_neighbours_Å": {"Cu–Ga": 2.63, "Ca–Cu": 3.05}, "neighbours": {"Ca": "9 Cu (3 at 3.05 and 6 at 3.14 Å), 3 Ga at 3.13 Å and 4 Ca (3 at 3.25 and 1 at 3.27 Å)", "Cu": "2 Ga at 2.63 Å, 4 Cu (2 at 2.67 and 2 at 2.69 Å) and 6 Ca (2 at 3.05 and 4 at 3.14 Å) [icosahedron]", "Ga": "6 Cu at 2.63 Å and 6 Ca at 3.13 Å [icosahedron]"}, "lowest_mixture_of_other_formulas": [{"formula": "Ca2Cu2Ga", "space_group": "Immm", "share_of_atoms": 0.5, "formation_energy_eV_per_atom": -0.297, "structure_is_from": "the Materials Project"}, {"formula": "Ca3Cu4Ga2", "space_group": "C2/m", "share_of_atoms": 0.3, "formation_energy_eV_per_atom": -0.309, "structure_is_from": "OQMD"}, {"formula": "CaCu5", "space_group": "P6/mmm", "share_of_atoms": 0.2, "formation_energy_eV_per_atom": -0.115, "structure_is_from": "the Materials Project"}], "energy_above_that_mixture_meV_per_atom": 38}, "structure": {"cell": {"a": 5.362, "c": 8.523}, "sites": [["Ca", "4f", "1/3", "2/3", 0.058], ["Cu", "6h", 0.834, 0.668, 0.25], ["Ga", "2a", 0, 0, 0]], "relaxed_in": "r²SCAN", "before_relaxation": {"source": "a calculated one from the Alexandria database", "space_group": "P6_3/mmc", "cell": {"a": 5.429, "c": 8.578}, "sites": [["Ca", "4f", "1/3", "2/3", 0.0585], ["Cu", "6h", 0.8326, 0.6652, 0.25], ["Ga", "2a", 0, 0, 0]]}}, "notes_on_the_results": {"notes": ["The relaxed crystal is itself among the listed phases, one from Alexandria.", "No lower state came from starting with parallel or opposed spins."]}, "run_times": {"relaxation_and_ground_state": ["The learned potential PET-MAD, first guess at the structure, which DFT may not use (12 atoms): 11 s on 4 vCPUs (AMD EPYC).", "r²SCAN single point, 10 runs (12 atoms): from 9 s (196 k-points, light settings) to 25 s (196 k-points, spin-polarised, light settings) on 4 vCPUs (AMD EPYC), summing to 2.8 min.", "r²SCAN single point, 2 runs (24 atoms, 96 k-points, spin-polarised, light settings): 26 to 28 s each on 16 vCPUs (AMD EPYC).", "r²SCAN relaxation, 2 runs (12 atoms, 5 steps): 8 s (245 k-points) and 13 s (486 k-points) on 16 vCPUs (AMD EPYC).", "r²SCAN single point with band energies (12 atoms, 320 k-points, bands at 95 k-points): 11 s on 16 vCPUs (AMD EPYC).", "Together these used 35 vCPU-minutes."]}}